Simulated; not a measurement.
{"series": "As in place of P at the dislocations of GaP", "what_changes": "the dislocation", "about": "These values are gathered from the members' own records, and the series may have further members that aren't given here. A pair of members is compared in the methods that have both. The methods disagree on it if two put it in opposite orders, each by more than any stated margin, and it's otherwise too close to tell if one is within that margin. Signs are counted likewise. A percentage is null where the mean size is within the margin. Agreement between methods doesn't show that they're right.", "quantities": [{"quantity": "the binding energy at the best place found, with the Fermi level at mid-gap unless a note says otherwise, in eV (positive for attraction)", "methods_and_checks": ["Plane-wave PAW DFT, on periodic arrays of dislocations 1 to 4 nm apart. r²SCAN relaxed the structures, and the other methods are single points. This kind of calculation missed its small check against measurements. In Si, r²SCAN binds neutral O 44% and neutral B 90% more strongly than measured, and neutral Au 53% more weakly, though measurements average over sites. A weaker check of sites, mostly against images of nitride alloys, passed with 9 of 10: in eight cases in GaN, AlN and diamond (four from one experiment) r²SCAN puts the solute on the observed side of the core, as its size alone would, and in GaN it picks the dislocation that gathers more Al, but not the one that gathers more Mg. Binding energies in other hosts, and the charge levels, are unchecked."], "members": [{"member": "90° Shockley partial (Ga core; double period)", "r²SCAN": 0.21, "HSE06": 0.22, "dielectric-dependent r²SCAN hybrid": 0.22}, {"member": "90° Shockley partial (P core; double period)", "note": "In r²SCAN the clean cell would itself take up charge at that Fermi level, so the neutral line isn't the true reference there.", "r²SCAN": 0.14, "HSE06": 0.14, "dielectric-dependent r²SCAN hybrid": 0.14}, {"member": "30° Shockley partial (Ga core)", "r²SCAN": 0.13, "HSE06": 0.13, "dielectric-dependent r²SCAN hybrid": 0.13}, {"member": "30° Shockley partial (P core)", "r²SCAN": 0.11, "HSE06": 0.11, "dielectric-dependent r²SCAN hybrid": 0.11}, {"member": "perfect 60° dislocation (Ga core)", "r²SCAN": 0.3, "HSE06": 0.31, "dielectric-dependent r²SCAN hybrid": 0.3}, {"member": "perfect 60° dislocation (P core)", "r²SCAN": 0.19, "HSE06": 0.19, "dielectric-dependent r²SCAN hybrid": 0.19}, {"member": "Lomer edge dislocation (Ga core)", "note": "Its record lists doubts.", "r²SCAN": 0.4, "HSE06": 0.4, "dielectric-dependent r²SCAN hybrid": 0.4}, {"member": "Lomer edge dislocation (P core)", "note": "Its record lists doubts.", "r²SCAN": 0.21, "HSE06": 0.21, "dielectric-dependent r²SCAN hybrid": 0.21}, {"member": "perfect screw dislocation (glide set)", "r²SCAN": 0.1, "HSE06": 0.1, "dielectric-dependent r²SCAN hybrid": 0.1}], "agreement": {"margin": 0.03, "all methods": {"on_each_member's_sign": {"agree": 9, "disagree": 0}, "on_each_pair's_order": {"agree": 28, "disagree": 0, "too_close_to_tell": 8}}, "HSE06 against r²SCAN": {"on_each_member's_sign": {"agree": 9, "disagree": 0}, "on_each_pair's_order": {"agree": 28, "disagree": 0, "too_close_to_tell": 8}, "mean_difference": 0.00222, "mean_absolute_difference_as_percent_of_the_mean_size": 1.1, "mean_absolute_difference_in_changes_between_members_as_percent_of_their_mean_size": 3.5}, "dielectric-dependent r²SCAN hybrid against r²SCAN": {"on_each_member's_sign": {"agree": 9, "disagree": 0}, "on_each_pair's_order": {"agree": 28, "disagree": 0, "too_close_to_tell": 8}, "mean_difference": 0.00111, "mean_absolute_difference_as_percent_of_the_mean_size": 0.6, "mean_absolute_difference_in_changes_between_members_as_percent_of_their_mean_size": 2.0}}}]}